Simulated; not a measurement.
{"formula": "BiCO3", "space_group": "R-3m", "property": "electric field gradients and quadrupole couplings", "method": {"name": "r²SCAN+rVV10", "program": "dft", "known_error": "In our tests on 74 crystals, 83 quadrupole couplings of various elements lay typically 10% from the measured ones, and within 25% four times in five, though small ones can be far off."}, "notes": ["The gradients are for atoms at rest. Vzz is the tensor's principal value of largest size. A coupling is the size of eQVzz/h, for the isotope's tabulated quadrupole moment Q (Stone, IAEA, INDC(NDS)-0833, 2021, and for Bi arXiv:2503.19488). The gradients are calculated with harder PAW data than usual, which can change the gradients at elements other than Bi by about a tenth.", "Spin–orbit coupling is left out, which can move the gradients at and beside Bi. In our tests it moved some heavy elements' by next to nothing, and Bi's in Bi₂Se₃ by over half.", "The remaining notes are on the crystal's structure and ground state.", "Without spin–orbit coupling, a wide gap in r²SCAN+rVV10 of an oxide of Bi is typically within about 10% of the measured edge of absorption.", "With spin–orbit coupling a gap in r²SCAN+rVV10 is usually too narrow, so it needn't be nearer the real one than the gap without."], "structure": {"cell": {"a": 5.049, "c": 18.066}, "sites": [["Bi", "6c", 0, 0, 0.0857], ["C", "6c", 0, 0, 0.4153], ["O", "18h", 0.1467, 0.8533, 0.4157]], "relaxed_in": "r²SCAN+rVV10", "starting_structure": "a calculated one from the Alexandria database"}, "values": {"sites": {"Bi": {"Vzz_1e21_V_per_m2": -164, "asymmetry": 0.0, "Vzz_axis": "along c", "isotope": "209Bi", "quadrupole_coupling_size_MHz": 1675, "highest_NQR_line_MHz": 279}, "C": {"Vzz_1e21_V_per_m2": 3.76, "asymmetry": 0.0}, "O": {"Vzz_1e21_V_per_m2": 9.57, "asymmetry": 0.19, "isotope": "17O", "quadrupole_coupling_size_MHz": 5.93, "highest_NQR_line_MHz": 1.77}}}, "ground_state": {"method": "r²SCAN+rVV10", "program": "dft", "energy_above_hull_meV_per_atom": 63, "magnetic_order": "none"}, "notes_on_the_results": {"notes": ["By Löwdin's projections, Bi's p orbital along the axis of Vzz holds 1.06 electrons, and the two across it 0.45 each on average. These counts move charge from anions to cations, so they compare only between sites with like neighbours, and to about 0.03 electron. In our tests such counts followed large changes of a gradient, but not always those of about 10%.", "The remaining notes are on the crystal's structure and ground state.", "The crystal's relaxation began in space group C2/m with 10 atoms in the primitive cell, and ended within 0.03 Å of the higher symmetry of space group R-3m."]}, "run_times": {"this_property": ["r²SCAN+rVV10 single point with electric field gradients (10 atoms, 300 k-points, 800 eV cutoff): 33 s on 4 vCPUs (AMD EPYC).", "r²SCAN+rVV10 single point (10 atoms, 300 k-points): 16 s on 4 vCPUs (AMD EPYC).", "Together these used 3.3 vCPU-minutes."]}}